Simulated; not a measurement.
{"formula": "LiBaMnO3", "space_group": "Cmcm", "property": "lattice thermal conductivity", "of": {"temperature_K": 300}, "method": {"name": "the phonons' Boltzmann equation with three-phonon, four-phonon and isotope scattering but none by spins, and wave-like tunnelling between branches, on forces from r²SCAN+U", "program": "The DFT code, phono3py 4.13 and FourPhonon 1.3, with our own scripts for the force constants", "known_error": "In our test of r²SCAN near 300 K on 7 crystals with such strongly damped phonons, it was typically a factor of 1.4 from the measured value, and mostly too low. None of those was a metal or a magnet, or held hydrogen."}, "notes": ["The crystal is taken as perfectly ordered, and any mixing of its elements on one kind of site, as in a solid solution, would usually lower the conductivity, and greatly if their masses differ widely.", "The conductivity is a mean over directions, for the perfect lattice as it is at 0 K, whether or not that survives to this temperature.", "The force constants were fitted to the forces in 118 randomly displaced supercells, with Born charges found by perturbation theory with PBEsol+U, on the crystal as relaxed in that, with a U of 3.9 eV on Mn.", "The forces are those of the antiferromagnetic state that was calculated, at 0 K. Heat that the spins carry is left out, and so is their scattering of phonons. That scattering would lower the lattice's part, above all where the spins are disordered. In our test at 300 K, MnF₂, MnO and MnTe, and NiO and Fe₂O₃ with a U, came out at 0.7 to 1.4 times their measured conductivities, but Cr₂O₃ at 3.4 times.", "The strongest bonds set the cubic forces' share, which says little of a loosely held atom.", "The carriers' medians are weighted by the heat that each mode carries, and that of the free path needn't be the product of the other two. These medians follow whichever modes still carry the heat, so more scattering can raise them.", "Branches are counted from the lowest at each wavevector.", "The phonons' mesh has 810 wavevectors, and a listed mode's share of the heat is that of all its equivalent wavevectors together. The modes nearest Γ also stand for the longer waves that the mesh misses, so their shares, and those of the lowest frequencies, depend on the mesh.", "Tunnelling between branches is in the conductivity, and is left out of the shares of the heat and of the medians.", "An element's sites are numbered in the order in which the structure lists them.", "The heat capacity and the diffusivity too are the vibrations' alone.", "Wavevectors q are in the reciprocal axes of the conventional cell. After ≡ comes the shortest equivalent one.", "The remaining notes are on the crystal's structure and ground state.", "In our tests on oxides, the gap in r²SCAN with a U missed measured ones by 0.5 eV on average, and was about as often too wide as too narrow.", "r²SCAN+U can choose the wrong magnetic order, or give one to a crystal that really has none."], "caution": "Some of these results are doubtful; see the notes after them.", "values": {"conductivity_W_per_m_K": 3.3, "conductivity_by_axis_W_per_m_K": {"a": 2.8, "b": 2.5, "c": 4.7}, "isotopically_pure_conductivity_W_per_m_K": 3.4, "conductivity_in_100_nm_grains_W_per_m_K": 2.7, "conductivity_by_axis_within_one_100_nm_grain_W_per_m_K": {"a": 2.2, "b": 1.6, "c": 4.3}, "frequency_below_which_heat_is_carried_in_100_nm_grains_cm-1": {"50%": 95, "90%": 383}, "percent_of_heat_by_the_lowest_three_branches_in_100_nm_grains": 41, "lattice_thermal_diffusivity_mm2_per_s": 1.3, "isochoric_heat_capacity_MJ_per_m3_K": 2.63, "heat_carriers": {"median_free_path_nm": 5.6, "median_speed_km_per_s": 3.0, "median_lifetime_ps": 2.5, "percent_of_heat_capacity_that_carries_half_the_heat": 2.1}, "frequency_below_which_heat_is_carried_cm-1": {"50%": 70, "90%": 289}, "percent_of_heat_by_frequency_cm-1": {"0 to 50": 39, "50 to 100": 23, "100 to 150": 8, "150 to 200": 10, "200 to 250": 7, "250 to 300": 4, "300 to 350": 1, "350 to 400": 1, "400 to 450": 2, "450 to 500": 1, "over 500": 4}, "percent_of_heat_by_branch": {"1": 12, "2": 24, "3": 17, "4": 2, "5": 6, "6": 3, "7 to 36": 36}, "modes_that_carry_the_most_heat": [{"branch": 2, "at": "q = (0, 1/5, 0)", "equivalent_wavevectors": 2, "frequency_cm-1": 18, "speed_km_per_s": 2.8, "lifetime_ps": 130, "percent_of_heat": 4.2}, {"branch": 3, "at": "q = (0, 1/5, 0)", "equivalent_wavevectors": 2, "frequency_cm-1": 34, "speed_km_per_s": 5.1, "lifetime_ps": 37, "percent_of_heat": 4.0}, {"branch": 2, "at": "q = (1/9, 0, 0)", "equivalent_wavevectors": 2, "frequency_cm-1": 18, "speed_km_per_s": 2.6, "lifetime_ps": 110, "percent_of_heat": 3.4}, {"branch": 3, "at": "q = (1/9, 1/5, 0)", "equivalent_wavevectors": 4, "frequency_cm-1": 50, "speed_km_per_s": 5.2, "lifetime_ps": 14, "percent_of_heat": 2.8}, {"branch": 3, "at": "q = (1/9, 0, 0)", "equivalent_wavevectors": 2, "frequency_cm-1": 44, "speed_km_per_s": 6.1, "lifetime_ps": 15, "percent_of_heat": 2.5}, {"branch": 2, "at": "q = (1/9, 1/5, 0)", "equivalent_wavevectors": 4, "frequency_cm-1": 33, "speed_km_per_s": 3.5, "lifetime_ps": 24, "percent_of_heat": 2.1}, {"branch": 2, "at": "q = (0, 1/5, 1/9)", "equivalent_wavevectors": 4, "frequency_cm-1": 34, "speed_km_per_s": 3.6, "lifetime_ps": 20, "percent_of_heat": 2.0}, {"branch": 3, "at": "q = (0, 1/5, 1/9)", "equivalent_wavevectors": 4, "frequency_cm-1": 49, "speed_km_per_s": 4.9, "lifetime_ps": 8.6, "percent_of_heat": 1.5}], "heat_capacity_weighted_anharmonic_linewidth_percent_of_frequency": 5.3, "cubic_forces_at_classical_thermal_displacements_percent_of_harmonic": 18, "four_phonon_percent_of_heat_carrying_phonons_scattering": 14, "tunnelling_percent_of_conductivity": 14}, "structure": {"cell": {"a": 5.469, "b": 10.305, "c": 5.435}, "sites": [["Li", "4c", 0, 0.0742, 0.25], ["Ba", "4c", 0, 0.7786, 0.25], ["Mn", "4c", 0, 0.4625, 0.25], ["O", "4c", 0, 0.262, 0.25], ["O", "8e", 0.2596, 0, 0]], "relaxed_in": "r²SCAN+U (U = 1.7 eV on Mn)", "starting_structure": "a calculated one from the Alexandria database"}, "ground_state": {"method": "r²SCAN+U", "program": "dft", "energy_above_hull_meV_per_atom": 18, "magnetic_order": "antiferromagnetic"}, "notes_on_the_results": {"notes": ["The conductivity would be 15% higher without four-phonon scattering, and 2% lower in the relaxation-time approximation.", "Our own correction for the longest sound waves, which phono3py's mesh samples poorly, gives 11% of the conductivity.", "The grains' walls are taken to scatter every phonon. The conductivity in grains includes 0.45 W/(m K) of tunnelling, which was calculated again with the walls' scattering added to the modes' widths. The values by axis within one grain include tunnelling.", "Tunnelling isn't calculated again for the mean values without four-phonon scattering and with one isotope of each element, but is held at 0.45 W/(m K).", "By the fitted force constants, the lowest optical mode at Γ is 70 cm⁻¹, with 49% of its kinetic energy on Ba and 45% on O (28% on O2 and 17% on O1); and the lowest mode of the waves that double the cell, at the zone-boundary point q = (1, 0, 0) ≡ (0, 1, 0), is 44 cm⁻¹, moving the atoms mostly along c, with 96% of its kinetic energy on Ba. A mode can be low because its atoms are heavy, so these shares needn't show which atom is held most loosely.", "At 300 K its phonons are strongly damped. Heat then also shifts their frequencies, which is left out, and can change the value by a third or more.", "A separate calculation of its harmonic spectrum, by frozen waves, found no imaginary mode at its own wavevectors."]}, "run_times": {"this_property": ["Drawing of randomly displaced supercells: 2 s on 4 vCPUs (AMD EPYC).", "r²SCAN+U single point, 122 runs (spin-polarised): from 11 s (36 atoms, 9 k-points) to 66 s (60 atoms, 9 k-points) on 16 vCPUs, summing to 63 min.", "PBEsol+U single point, 5 runs (12 atoms, spin-polarised): from 8 s (36 k-points, light settings) to 34 s (256 k-points) on 4 vCPUs (Intel Xeon), summing to 78 s.", "PBEsol+U search for the lowest filling of the orbitals, 2 runs (12 atoms, 3×3×3 k-mesh, spin-polarised, light settings): 9 to 10 s each on 4 vCPUs (Intel Xeon).", "PBEsol+U relaxation (12 atoms, 72 k-points, spin-polarised, 6 steps): 26 s on 4 vCPUs (Intel Xeon).", "PBEsol+U single point with band energies (12 atoms, 256 k-points, bands at 85 k-points, spin-polarised): 29 s on 16 vCPUs (Intel Xeon).", "PBEsol+U single point with band energies, 2 runs (12 atoms, 256 k-points, spin-polarised): 36 s (bands at 30 k-points) and 39 s (bands at 9 k-points) on 4 vCPUs (Intel Xeon).", "PBEsol+U DFPT permittivity and Born charges with their ground state (12 atoms, 96 k-points, further k-points of its own for the field's response, spin-polarised): 29 s on 16 vCPUs (Intel Xeon).", "phono3py and FourPhonon, phonon Boltzmann transport with three-phonon scattering and randomly sampled four-phonon processes, after a fit of force constants to given forces (12 atoms, 810 three-phonon q-points): 5.0 min on 16 vCPUs (AMD EPYC).", "Together these used 19 vCPU-hours."]}}